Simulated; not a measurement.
{"formula": "Cu3CoO6", "space_group": "Cmmm", "property": "optical response and colour of a metal", "method": {"name": "r²SCAN+U (U = 2.3 eV on Co)", "program": "dft", "known_error": "In our tests on 21 metals, its reflectance near 633 nm missed the measured one by 4 percentage points in the median, but by 19 to 28 in copper, TiN and AuAl₂, and in an earlier test by 38 in VN."}, "notes": ["The spectrum is that of independent particles, without local fields or spin–orbit coupling. The free electrons' damping isn't calculated, but taken as 0.1 eV. The transitions between bands are smeared by 0.1 eV, and their lifetimes, which would smooth peaks and dips, are left out.", "A reflectance is a flat surface's at normal incidence, and the colour is that of its mirror reflection in daylight. They and ε are means over polarisations. The film is free-standing and has that mean ε, and the sunlight is AM1.5G. The sphere is far smaller than the wavelength, and a value for a range is a mean over photon energy. The dip is the lowest clear local minimum from 390 to 750 nm, and its place is only rough.", "r²SCAN+U puts the filled d bands of Cu too high, so any transitions from them begin too low, in a true metal by some tenths of an eV. These are the figures of the magnetic order that is given, and can change much with that order. The plasma energy and colour can be far off if the moments are false.", "The lowest plasmon is taken as the first energy at which ε₁ rises through zero with an ε₂ under 2, or under 5 if that zero is sharp.", "The remaining notes are on the crystal's structure and ground state.", "r²SCAN+U can choose the wrong magnetic order, or give one to a crystal that really has none."], "caution": "The crystal's structure or ground state is in some doubt; see the notes after the results.", "values": {"unscreened_plasma_energy_of_free_electrons_eV": 2.17, "least_unscreened_plasma_energy_over_polarisations_eV": 1.56, "polarisation_of_plasmon_and_onset": "along c", "lowest_plasmon_eV": null, "interband_onset_eV": 0.32, "reflectance_percent": {"450 nm": 43, "550 nm": 44, "633 nm": 44, "650 nm": 44}, "permittivity_at_633_nm": {"ε1": 5.0, "ε2": 15}, "dip_in_reflectance": {"wavelength_nm": 710, "reflectance_percent": 42}, "interband_ε2": {"0.5 eV": 8.0, "0.75 eV": 8.7, "1 eV": 11, "1.25 eV": 15, "1.5 eV": 16, "2 eV": 15, "3 eV": 8.7, "5 eV": 2.9}, "colour_CIELAB": {"L*": 73, "a*": 0, "b*": 1, "C*": 1}, "sunlight_absorbed_by_an_opaque_piece_percent": 56, "daylight_through_a_10_nm_film_percent": 31, "width_of_hyperbolic_range_eV": 0.17, "absorption_of_a_small_sphere_in_water_um2_per_um3": {"400 to 700 nm": 20, "700 to 1350 nm": 5.7}, "mean_interband_ε2_from_800_to_2500_nm": 12}, "structure": {"cell": {"a": 6.942, "b": 9.499, "c": 2.959}, "sites": [["Cu", "2a", 0, 0, 0], ["Cu", "4f", 0.25, 0.25, 0.5], ["Co", "2b", 0.5, 0, 0], ["O", "4j", 0, 0.365, 0.5], ["O", "8p", 0.1909, 0.1279, 0]], "relaxed_in": "r²SCAN+U (U = 2.3 eV on Co)", "starting_structure": "a calculated one from the Alexandria database"}, "ground_state": {"method": "r²SCAN+U", "program": "dft", "energy_above_hull_meV_per_atom": 87, "magnetic_order": "ferrimagnetic"}, "notes_on_the_results": {"notes": ["The free electrons' plasma energy is 2.17 eV (1.8 along a, 1.6 along b and 2.9 along c). The plasmon is given for light polarised along c, where the crystal conducts best. That polarisation's ε₁ first rises through zero at 0.78 eV, but with an ε₂ of 5.7 that is too damped to count as a plasmon. That polarisation has no plasmon up to 24 eV. By axis, the lowest plasmons are: 5.73 eV (a zero at 0.33 eV is too damped) along a, 5.74 eV (a zero at 0.29 eV is too damped) along b and none under 8 eV (a zero at 0.78 eV is too damped) along c.", "Up to 8 eV, the mean ε₂ of the transitions between bands has local peaks of 17 at 1.4 eV and 2.5 at 6.4 eV. For light polarised along c, the ε₂ of the transitions between bands first reaches 1 at 0.32 eV.", "At 633 nm, by axis, ε is 4.5 + 12i along a, 3.7 + 22i along b and 6.8 + 13i along c. Depending on the polarisation, it reflects 40% along a, 53% along b and 40% along c, a contrast of 12 points by the unrounded values.", "The absorption of a small sphere of it in water has no strong, clear peak between 0.5 and 5 eV, but rises to 105 μm² per μm³ by 5 eV. The sphere's plasmon needs ε₁ near −3.5 and a small ε₂.", "From 0.45 eV to 0.62 eV the crystal is hyperbolic: ε₁ is negative for one polarisation and positive for another, and in both larger in size than ε₂. The loss matters least at 0.54 eV, where ε is 16 + 12i along a, 9.5 + 10i along b and −14 + 10i along c. Its lower end is set by the positive ε₁, and just beyond it ε is 11 + 11i along a. Its upper end is set by the negative ε₁, and just beyond it ε is −7.6 + 7.7i along c.", "The remaining notes are on the crystal's structure and ground state.", "One compound that might be among its lowest competing phases, Cu₅Co₁₉O₃₂ (structure by analogy, space group R3m, with 56 atoms in its primitive cell), went uncalculated, so the energy above the hull may be too low.", "The crystal comes out as a metal with its U, which suits insulators: a U favours moments, and an order of charges or orbitals that would open a gap can be missed."]}, "run_times": {"this_property": ["r²SCAN+U single point with independent-particle optics (10 atoms, 882 k-points, 441-point k-mesh for the optics, 95 bands, k·p interpolation between the k-points, spin-polarised): 60 s on 16 vCPUs (Intel Xeon)."]}}